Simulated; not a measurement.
{"formula": "C4H6AgN3O3S", "space_group": "P-1", "property": "Seebeck coefficient against doping and temperature", "of": {"carriers": "electrons"}, "method": {"name": "Boltzmann equation at a constant relaxation time, on HSE06's bands with spin–orbit coupling, as our own script fitted them to its levels and r²SCAN's", "program": "The DFT code and BoltzTraP2 26.3.1", "known_error": "In our only tests with gaps over 1 eV in r²SCAN, on three oxides and TiCoSb, whose gaps reach 2.2 eV, it fell short of all 14 measured coefficients, typically by a third. Our checks add no k-points between the lines that a note describes, so a value can occasionally be off by several times what they show, above all where many bands cross near an edge, as in a supercell."}, "notes": ["Each mass is that of one parabolic band with as many electrons and the same conductivity or Seebeck coefficient.", "While one sign of carrier conducts, the coefficient depends on how the relaxation time changes with energy, and not on its length. The second set of values has scattering in proportion to the density of states, which in doped crystals missed measurements by more, nearly always falling short, and sometimes had the wrong sign.", "The highest power factor is sought among the dopings of 10¹⁷ to 10²¹ per cm³ that give the coefficient the carriers' own sign, and leave the Fermi level within 0.5 eV of the gap.", "Doping only moves the Fermi level in the static crystal's bands, which is crude at 10²¹ per cm³. Phonon drag and polarons are left out, and whether the crystal can be so doped or so heated isn't calculated.", "The remaining notes are on the crystal's structure and ground state.", "r²SCAN+rVV10 puts Cu's and Ag's filled d levels too high, so such a compound's gap is typically 0.6 to 1.1 eV too narrow, and can close."], "caution": "Some of these results are doubtful; see the notes after them.", "values": {"net_doping_per_cm3": [1e+18, 1e+19, 1e+20, 1e+21], "seebeck_coefficient_microvolt_per_K": {"300 K": [-592, -395, -204, -46], "600 K": [-664, -466, -269, -81], "900 K": [-697, -498, -300, -102]}, "seebeck_coefficient_with_scattering_by_density_of_states_microvolt_per_K": {"300 K": [-549, -353, -172, -39], "600 K": [-639, -441, -247, -67], "900 K": [-677, -478, -281, -85]}, "seebeck_coefficient_by_axis_microvolt_per_K": {"best conducting": {"300 K": [-595, -398, -206, -46], "600 K": [-666, -468, -270, -81], "900 K": [-698, -499, -301, -102]}, "second": {"300 K": [-596, -398, -207, -48], "600 K": [-668, -470, -272, -83], "900 K": [-700, -501, -303, -103]}, "third": {"300 K": [-534, -336, -140, null], "600 K": [-598, -400, -202, -41], "900 K": [-641, -443, -246, -77]}}, "conductivity_over_relaxation_time_1e18_per_ohm_m_s": {"300 K": [0.016, 0.16, 1.6, 14], "600 K": [0.015, 0.15, 1.5, 13], "900 K": [0.014, 0.14, 1.4, 12]}, "conductivity_over_relaxation_time_by_axis_1e18_per_ohm_m_s": {"best conducting": {"300 K": [0.033, 0.33, 3.2, 29], "600 K": [0.031, 0.31, 3.0, 27], "900 K": [0.028, 0.28, 2.8, 24]}, "second": {"300 K": [0.014, 0.14, 1.4, 12], "600 K": [0.013, 0.13, 1.3, 12], "900 K": [0.012, 0.12, 1.2, 10]}, "third": {"300 K": [0.0027, 0.026, 0.22, null], "600 K": [0.0015, 0.014, 0.13, 0.55], "900 K": [0.00099, 0.0099, 0.092, 0.51]}}, "fermi_level_above_the_conduction_band_bottom_eV": {"300 K": [-0.11, -0.05, 0.02, 0.17], "600 K": [-0.28, -0.16, -0.04, 0.16], "900 K": [-0.47, -0.29, -0.1, 0.14]}, "conductivity_mass_in_electron_masses": {"300 K": [1.7, 1.7, 1.8, 2.0], "600 K": [1.9, 1.9, 1.9, 2.2], "900 K": [2.1, 2.1, 2.1, 2.4]}, "seebeck_mass_in_electron_masses": {"300 K": [2.1, 2.1, 2.1, 1.6], "600 K": [1.9, 1.9, 1.8, 1.4], "900 K": [1.6, 1.6, 1.6, 1.2]}, "highest_power_factor_over_relaxation_time_1e10_W_per_m_K2_s": {"300 K": 7.1, "600 K": 14, "900 K": 17}, "doping_at_that_power_factor_per_cm3": {"300 K": 2e+20, "600 K": 3e+20, "900 K": 4e+20}, "seebeck_coefficient_at_that_power_factor_microvolt_per_K": {"300 K": -156, "600 K": -173, "900 K": -181}, "gap_of_these_bands_eV": 4.14}, "structure": {"cell": {"a": 6.699, "b": 7.77, "c": 8.573, "alpha": 99.92, "beta": 97.25, "gamma": 118.45}, "sites": [["Ag", "2i", 0.0277, 0.019, 0.3134], ["C", "2i", 0.2374, 0.6906, 0.7883], ["C", "2i", 0.2421, 0.7303, 0.626], ["C", "2i", 0.2851, 0.7606, 0.355], ["C", "2i", 0.3314, 0.7564, 0.1913], ["O", "2i", 0.1842, 0.3131, 0.9427], ["O", "2i", 0.2284, 0.0628, 0.9785], ["O", "2i", 0.2738, 0.2917, 0.1888], ["N", "2i", 0.1514, 0.8304, 0.5698], ["N", "2i", 0.1773, 0.8489, 0.4165], ["N", "2i", 0.2295, 0.2234, 0.0364], ["H", "2i", 0.0866, 0.6884, 0.8257], ["H", "2i", 0.2318, 0.5483, 0.7883], ["H", "2i", 0.2309, 0.6015, 0.1117], ["H", "2i", 0.2836, 0.8538, 0.1389], ["H", "2i", 0.3959, 0.8123, 0.8773], ["H", "2i", 0.5156, 0.808, 0.1966], ["S", "2i", 0.366, 0.6495, 0.4881]], "relaxed_in": "r²SCAN+rVV10", "starting_structure": "a measured one from the Crystallography Open Database"}, "ground_state": {"method": "r²SCAN+rVV10", "program": "dft", "energy_above_hull_meV_per_atom": 458, "magnetic_order": "none"}, "notes_on_the_results": {"notes": ["The bands are r²SCAN's, corrected by a fit to HSE06's own levels at 37 k-points. Near the edges the fit misses a point that is left out of it by about 2 meV, on average.", "The bands have a gap of 4.14 eV, against a gap of 2.89 eV in r²SCAN with spin–orbit coupling.", "Within 0.3 eV of their bottom, the conduction bands have minima at the zone-boundary point k = (0.5, −0.5, 0) (one valley). Here k is in the reciprocal axes of the conventional cell. Valleys with a barrier of under 15 meV between them count as one. Where two bands cross, the interpolation can make the crossing look like a valley.", "The sums count the calculated bands' states within 1.2 eV of the band edges, with BoltzTraP2's limit on the Fermi function's argument (fd._FD_XMAX) set to 60. For the second set, our script finds the mean squared velocity at each energy in bins of 0.005 meV, on up to eight randomly shifted k-meshes.", "BoltzTraP2 interpolated the bands from 827 k-points that symmetry leaves distinct, and misses further points near the edges by about 1 meV. The crystal's lattice planes lie up to 8.2 Å apart, so each k-point near a band edge was put on a line of 16 across the zone, at right angles to those planes. As a check, the sums were repeated with lines of half as many, and with a Fourier series that is smoother from one line to the next, each time with other random shifts. That changes the given tables of Seebeck coefficients and conductivities by 1% or less, with a coefficient's size taken as at least 86 μV/K and at most 500. The values along an axis are null wherever it conducts under 2% as well as the best, since the fit's errors of a few meV can exceed the bands' own dispersion along it.", "The values without an axis are for grains of all orientations side by side. In so low a symmetry the axes are the conductivity's principal ones, which are found anew at each doping and temperature. It can conduct under 5% as well along the third as it does at best, so the coefficient there is of little use.", "The remaining notes are on the crystal's structure and ground state.", "Its volume ends 8% smaller than in the measured structure from which it began. The calculation leaves out thermal and zero-point expansion."]}, "run_times": {"this_property": ["r²SCAN single point, 2 runs (36 atoms): 11 s (36 k-points) and 19 s (120 k-points) on 16 vCPUs (AMD EPYC).", "r²SCAN single point with band energies, 3 runs (36 atoms, 36 k-points): from 9 s (bands at 15 k-points) to 20 s (bands at 78 k-points) on 16 vCPUs (AMD EPYC), summing to 43 s.", "r²SCAN+SOC single point with band energies, 6 runs (36 atoms, 36 k-points): from 40 s (bands at 7 k-points) to 2.8 min (bands at 65 k-points) on 16 vCPUs, summing to 10 min.", "Gaussian-process model of a hybrid's correction to the bands, 3 runs: 2 s each on 4 vCPUs (AMD EPYC), summing to 6 s.", "HSE06+SOC single point with band energies, 3 runs (36 atoms, 12 k-points, light settings): from 1.9 min to 4.3 min (both of those: bands at 9 k-points) on 32 vCPUs (Intel Xeon), summing to 8.8 min.", "r²SCAN+SOC single point with band energies, 7 runs (36 atoms, 36 k-points): from 1.7 min to 5.1 min (both of those: bands at 83 k-points) on 16 vCPUs (Intel Xeon), summing to 21 min.", "BoltzTraP2, band interpolation and Boltzmann transport, 3 runs (36 atoms, 13 bands): from 19 s (415 irreducible k-points) to 23 s (827 irreducible k-points) on 4 vCPUs (AMD EPYC), summing to 64 s.", "BoltzTraP2, band interpolation and search for valleys (36 atoms, 13 bands, 248 irreducible k-points): 2 s on 4 vCPUs (AMD EPYC).", "Together these used 13 vCPU-hours."]}}